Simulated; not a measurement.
{"formula": "MnO", "space_group": "Fm-3m", "property": "the optical frequencies, with the atoms that move in each", "method": {"name": "lattice dynamics at Γ, starting from the crystal as relaxed in revPBE", "program": "our DFT code", "run_in": "revPBE", "as_run": ["Our DFT code calculated the vibrations at Γ by perturbation theory in revPBE, for the relaxed crystal, in its magnetic order and averaged over that order's domains."], "in_general": "The harmonic frequencies at the zone centre of the primitive cell are calculated in the ground state's own method and magnetic order, for a metal or an insulator. They leave out the longitudinal shift, anharmonicity and the rest of the zone, so they can't show that a crystal is stable. Against 15 or more crystals' measurements, r²SCAN's and HSE06's highest frequency was typically 2 or 3% off, more if soft. Our DFT code gives the force constants, or VASP the forces on displaced atoms, from which our own scripts take them. The scripts impose the crystal's symmetry and the acoustic sum rule, and find the modes."}, "notes": ["Our DFT code calculated the vibrations at Γ by perturbation theory in revPBE, for the relaxed crystal, in its magnetic order and averaged over that order's domains."], "structure": {"cell": {"a": 4.475}, "sites": [["Mn", "4a", 0, 0, 0], ["O", "4b", 0.5, 0.5, 0.5]], "relaxed_in": "revPBE", "starting_structure": "a measured one from the Crystallography Open Database"}, "values": {"lowest_optical_vibration_at_Γ_in_cm⁻¹": 161, "highest_vibration_at_Γ_without_the_longitudinal_shift_in_cm⁻¹": 161}, "notes_on_the_results": {"notes": ["Optical vibrations at Γ in cm⁻¹: 161 (×3). Its kinetic energy is 77% O and 23% Mn. In a polar crystal these are the transverse frequencies.", "Each element's frequency in cm⁻¹, if one of its atoms moved in every primitive cell, all in step, with the other atoms held, as a root mean square over sites and directions: Mn 76 and O 141. That leaves out the forces between an atom and its own copies, the nearest 3.2 Å away, so an atom that moved alone could be far faster. The root mean square of all the frequencies at Γ, with the three acoustic ones as zero, is 114 cm⁻¹."]}, "run_times": {"this_calculation": ["Our DFT code, revPBE DFPT Γ-point phonons with their ground state (4 atoms, 338 k-points, spin-polarised): 23 s on 4 vCPUs (Intel Xeon)."]}}